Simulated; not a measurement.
{"formula": "Cs4CdBi2", "space_group": "R-3m", "property": "spin–orbit splittings at the band edges", "method": {"name": "r²SCAN with spin–orbit coupling", "program": "dft", "known_error": "In our tests on 11 semiconductors with no atom heavier than tellurium, r²SCAN's split-off energies were typically 5% under the measured ones (in Carrier and Wei, arXiv:cond-mat/0403409), while its gaps are usually too narrow, and its spin splittings have had only one test against measurement (Sakano et al., arXiv:1205.3005)."}, "notes": ["The bands, and so the gap, were made self-consistent with spin–orbit coupling, with no atom moved.", "The crystal has an inversion, which with time reversal keeps every level twofold, so no band's spins are split.", "Coordinates of k are in the reciprocal axes of the conventional cell.", "The remaining notes are on the crystal's structure and ground state.", "Without spin–orbit coupling, the gap in r²SCAN+rVV10 of a compound of Pb, Bi or Po can be far wider than the real one, as it is in PbTe and Bi₂Te₃.", "With spin–orbit coupling a gap in r²SCAN+rVV10 is usually too narrow, so it needn't be nearer the real one than the gap without."], "values": {"r²SCAN_gap_without_the_coupling_eV": 0.79, "r²SCAN_gap_with_the_coupling_eV": 0.61, "valence_top_at": "Γ", "conduction_bottom_at": "Γ", "valence_spin_splitting_meV": 0, "valence_spin_splitting_coefficient_α_eV_Å": 0, "conduction_spin_splitting_meV": 0, "conduction_spin_splitting_coefficient_α_eV_Å": 0}, "structure": {"cell": {"a": 6.586, "c": 31.517}, "sites": [["Cs", "6c", 0, 0, 0.2078], ["Cs", "6c", 0, 0, 0.3763], ["Cd", "3a", 0, 0, 0], ["Bi", "6c", 0, 0, 0.0865]], "relaxed_in": "r²SCAN+rVV10", "starting_structure": "a calculated one from the Open Quantum Materials Database"}, "ground_state": {"method": "r²SCAN+rVV10", "program": "dft", "energy_above_hull_meV_per_atom": 0, "magnetic_order": "none"}, "notes_on_the_results": {"notes": ["Without the coupling, the valence edge at the zone-boundary point k = (0.5, 0, 0.5) has three levels within 468 meV. With it, the second pair of levels there lies 391 meV lower than the first, and the third 846 meV lower. The closest fit to one threefold level has a split-off energy of 558 meV. That doesn't count as a value, since levels so far apart may be unrelated, and fit by chance.", "Without the coupling, the conduction edge isn't a threefold level that lies clear of the other bands, so it gets no split-off energy."]}, "run_times": {"this_property": ["r²SCAN single point, 2 runs (7 atoms): 6 s (36 k-points) and 16 s (108 k-points) on 4 vCPUs.", "r²SCAN single point with band energies, 3 runs (7 atoms, 64 k-points): from 7 s (bands at 11 k-points) to 27 s (bands at 51 k-points) on 4 vCPUs, summing to 48 s.", "r²SCAN+SOC single point with band energies (7 atoms, 49 k-points, with a search for the band edges over many further k-points): 8 s on 16 vCPUs (Intel Xeon).", "Together these used 6.8 vCPU-minutes."]}}